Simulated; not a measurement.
{"formula": "HfZr2N", "space_group": "Cmc2_1", "property": "plasma frequency and Fermi velocity", "method": {"name": "r²SCAN", "program": "The DFT code and BoltzTraP2 26.3.1", "known_error": "In our tests on 28 metals, its plasma frequencies missed the measured ones by 13% in the median and were mostly too high, most of all in the magnets Fe and FeSn, at 1.7 and 2.6 times the measured."}, "notes": ["BoltzTraP2 interpolated the bands from 651 irreducible k-points. The sums over the Fermi surface are at 300 K, without spin–orbit coupling. The plasma frequency is Drude's, unscreened. All electrons are taken to have one mean free path λ, which isn't calculated. Correlations that make electrons heavier are left out."], "values": {"plasma_frequency_eV": 2.54, "rms_fermi_velocity_1e5_m_per_s": 2.71, "resistivity_times_mean_free_path_1e-16_ohm_m2": 22.6, "lowest_plasma_frequency_eV": 1.6, "highest_plasma_frequency_eV": 3.25, "resistivity_times_mean_free_path_along_best_axis_1e-16_ohm_m2": 16.3, "resistivity_times_mean_free_path_along_worst_axis_1e-16_ohm_m2": 46.2}, "structure": {"cell": {"a": 3.236, "b": 17.011, "c": 5.204}, "sites": [["Hf", "4a", 0, 0.1144, 0], ["Zr", "4a", 0, 0.2226, 0.4789], ["Zr", "4a", 0, 0.4418, -0.0003], ["N", "4a", 0, 0.3344, 0.7323]], "relaxed_in": "r²SCAN", "starting_structure": "a calculated one from the Alexandria database"}, "ground_state": {"method": "r²SCAN", "program": "dft", "energy_above_hull_meV_per_atom": 16, "magnetic_order": "none"}, "notes_on_the_results": {"notes": ["The plasma frequency is 3.25 eV along a, 2.49 along c and 1.60 along b, with a root mean square of 2.54. On their own k-mesh, these sums have 0.60 states per eV and atom at the Fermi level.", "The resistivity times λ is 16.3 × 10⁻¹⁶ Ω m² along a, 20.0 along c and 46.2 along b, with a harmonic mean of 22.6."]}, "run_times": {"this_property": ["r²SCAN single point with band energies (8 atoms, 336 k-points, bands at 108 k-points): 33 s on 4 vCPUs (AMD EPYC).", "r²SCAN single point with band energies, 4 runs (8 atoms, 336 k-points): from 16 s (bands at 265 k-points) to 25 s (bands at 651 k-points) on 16 vCPUs (AMD EPYC), summing to 81 s.", "BoltzTraP2, band interpolation and Boltzmann transport, 3 runs (8 atoms, 7 bands): from 4 s (108 irreducible k-points) to 8 s (651 irreducible k-points) on 4 vCPUs (AMD EPYC), summing to 17 s.", "Together these used 25 vCPU-minutes."]}}